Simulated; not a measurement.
{"formula": "Ce4C2I2Br3", "space_group": "C2/m", "property": "magnetic ordering temperature, exchange couplings and magnons", "method": {"name": "r²SCAN linear response, with a classical Monte Carlo", "program": "The DFT code and UppASD 6.0.2", "known_error": "Our tests had too few crystals with such spins to give its error, but a weak ferromagnet's temperature can be over ten times too high."}, "notes": ["These values belong to the calculated collinear order, which may well not be the real one, and another order would have others.", "The spins are turned slightly, with all the electrons free to relax, and the energy is mapped on E = −Σ J e·e over pairs of unit vectors, so a positive J favours parallel spins.", "The response is on a k-mesh of 180 points, with 232 empty bands and a smearing of 0.1 eV.", "The Curie–Weiss temperature is much rougher than an ordering temperature, and can have the wrong sign where couplings compete.", "An element's sites are numbered as they come in the structure.", "The remaining notes are on the crystal's structure and ground state.", "r²SCAN leaves the 4f electron of trivalent Ce at the Fermi level, which can make an insulator a metal. A partly filled 4f shell has several states in r²SCAN, and a calculation can end in one that is up to 0.1 eV per atom above the lowest.", "Without a U, r²SCAN+rVV10 can turn an insulating oxide or halide with moments into a metal.", "r²SCAN+rVV10 can give a metal moments that are too large, or that the real one lacks, and can choose the wrong order."], "caution": "Some of these results are doubtful; see the notes after them.", "values": {"curie_temperature_K": null}, "structure": {"cell": {"a": 19.837, "b": 3.953, "c": 8.404, "beta": 104.5}, "sites": [["Ce", "4i", 0.1554, 0, 0.5987], ["Ce", "4i", 0.5015, 0, 0.7017], ["C", "4i", 0.0366, 0, 0.5219], ["I", "4i", 0.3335, 0, 0.6958], ["Br", "2a", 0, 0, 0], ["Br", "4i", 0.3412, 0, 0.1356]], "relaxed_in": "r²SCAN+rVV10", "starting_structure": "a calculated one, made by putting other elements into a structure from the Materials Project or the Crystallography Open Database and relaxing it with the learned potential PET-OMat"}, "ground_state": {"method": "r²SCAN+rVV10", "program": "dft", "energy_above_hull_meV_per_atom": 0, "magnetic_order": "ferrimagnetic", "kind_of_order_is_decided_in_this_method": false}, "notes_on_the_results": {"notes": ["Because of the f moments of Ce, none of the figures below is given as a value.", "An oxide or a halide without a gap is often a false metal, whose couplings can be far from the real crystal's.", "In this calculation it is a metal. Its spins are Ce1 1.19 and Ce2 1.08 μB, with what they induce around them. Spin–orbit coupling is left out, and the functional describes the f moments of Ce badly, so what follows may be far from the truth.", "The chief couplings in meV, each with the first atom's number of such neighbours and how their spins lie: Ce2–Ce2 +6.7 (1 at 3.38 Å, parallel), +1.0 (2 at 3.95 Å, parallel); Ce1–Ce2 −1.1 (1 at 3.91 Å, opposed), −0.4 (1 at 3.91 Å, opposed), −0.7 (2 at 4.00 Å, opposed); Ce1–Ce1 +8.3 (2 at 3.95 Å, parallel), −2.0 (1 at 5.97 Å, parallel), −0.24 (1 at 7.42 Å, parallel), −0.12 (1 at 7.42 Å, parallel), −0.09 (4 at 9.29 Å, parallel). They are chosen by strength, number and nearness, and the strongest left out is Ce1–Ce1 +1.2 (1 at 7.16 Å, parallel), +0.6 (1 at 7.16 Å, parallel).", "All of one atom's couplings add up to: Ce1 +21.6, Ce2 +11.4 meV. In such a sum each counts as positive where it favours this order. The model fades them out between 7 and 14 Å, and each sum is of the faded ones, though the chief couplings are given whole. In the model, parallel spins lie 4.3 meV per spin above this order, with the structure held.", "Cooled in UppASD, the model ends in another collinear order, 0.89 meV per spin below this order. That gain is 9.7% of the cooled state's energy. In that state the Ce1–Ce1 pairs at 7.42 Å that are parallel in this order have a mean cosine of −1.00, and the Ce1–Ce1 pairs at 9.29 Å that are parallel in this order have a mean cosine of −1.00.", "In a classical Monte Carlo (UppASD) the cooled state orders at 41 K, against 83 K in mean field. That state isn't the collinear order that was calculated. Moments this small change their size as they turn, which the model leaves out, so the temperatures may be wrong by a factor of two or more. The Curie–Weiss temperature is +32 K. In a ferrimagnet the Curie–Weiss temperature describes only the susceptibility far above the transition, and says little about the transition itself.", "The remaining notes are on the crystal's structure and ground state.", "The magnetic order is undecided, since the lowest states are too close to rank with confidence."]}, "run_times": {"this_property": ["r²SCAN single point (22 atoms, 36 k-points, spin-polarised, light settings): 53 s on 16 vCPUs (Intel Xeon).", "r²SCAN single point with exchange couplings (22 atoms, 180 k-points, spin-polarised): 3.6 h on 32 vCPUs (Intel Xeon).", "UppASD, classical Heisenberg Monte Carlo temperature scan with the model's ground state (8 spins and 558 couplings per cell, supercells of some thousands of spins): 45 s on 16 vCPUs (Intel Xeon).", "Together these used 116 vCPU-hours."]}}